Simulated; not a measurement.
{"film": "amorphous In–Ga–Zn oxide (In:Ga:Zn = 1:3:2)", "defect": "one H in an oxygen vacancy", "method": "Plane-wave PAW DFT in VASP 6.6.1, with the potentials In_d, Ga_d_GW, Zn, O and H, at 450 eV, in a periodic amorphous cell of about 72 metal atoms, made self-consistent at the one k-point (¼, ¼, ¼). Each run begins with a rough one in PBEsol, which in a charged cell gives a BRMIX warning, as it starts from neutral atoms. Every run is a single point at a structure that r²SCAN relaxed in our DFT code, in a cell that a learned potential had quenched. A defect's structure is a minimum from a search about one site. It needn't be the lowest there, nor its charge the stable one. The cell has one defect for about 100 O, and a uniform background cancels any charge. Its O are matched to the perfect film's by the least movement, which also names any vacant site, and a distance from the defect is from the nearest of that site and its H. r²SCAN and LAK are meta-GGAs, and HSE06 is a screened hybrid. A quadrupole coupling, as NMR sees it, is C_Q = eQV_zz/h, where V_zz is the largest principal value in size of the electric field gradient at the nucleus, with the atoms at rest and no spin. η is that tensor's asymmetry, from 0 to 1, and near 1 the sign of C_Q means little. Q is 2.85783 for ²H, −25.58 for ¹⁷O, 772 for ¹¹⁵In, 107 for ⁷¹Ga and 122 for ⁶⁷Zn, in mb (Pyykkö, Mol. Phys. 116, 1328, 2018), the last good to 8%. The cores are frozen, so their polarisation is left out. The atoms described are any H, any hydroxyl's O, the nearest metal to any H on metal and, where electrons are trapped, the nearby metal or pair of metals whose spheres gain most s electrons in r²SCAN. Beside an H, those must also match the metals that hold the electrons in our DFT code. If that leaves no O or no metal, the most changed one is added, which is that within 4 Å whose 1s level the defect moves most, up or down. In, Ga and Zn count as bonded to O within 2.65, 2.35 and 2.5 Å, and to H within 2.45, 2.2 and 2.25, and H to O within 1.3.", "film's_making": "The film is modelled by 8 cubic, periodic and stoichiometric cells of 168 atoms, with no surface and no hydrogen of their own. A learned potential cooled each from a melt, at 10 K/ps from 1,900 to 700 K, at no pressure. r²SCAN relaxed the cells to zero pressure, though a cube keeps a shear stress of about 1 GPa, and aged them: it put a vacancy (neutral, and +2) or a proton at each O, or a hydride beside each metal atom, relaxed, undid that and relaxed again, and kept any form that was over 0.04 eV lower with no O–O or metal–metal bond. A wider search can still find lower ones. A sputtered or ALD film isn't made so, and its structure may differ.", "known_errors": "Against PySCF's r²SCAN with all electrons in 11 small molecules, the gradients at In, Ga and Zn were on average 10 to 12% too small with the usual potentials, and 2 to 4% with semicore ones, which free the next s and p shells. With either they were about 4% too small at O, and 3% too large at H. In four cells of amorphous InGaZnO₄, semicore potentials raised In's by 10%, Ga's by 9% and Zn's by 4%. No value here is corrected for that. In five defects' cells with the usual potentials, a cutoff of 600 eV or four k-points moved an element's in r²SCAN by under 1% on average. No larger cell was tried, and no second code has repeated a film.", "lab_check": "Against seven measured couplings of Zn, Ga and O in crystalline oxides and hydroxides, r²SCAN's median miss was 20%, which misses our bar of 15%, LAK's 20% and HSE06's 18%. r²SCAN's were 20 to 26% too small at three Ga, 43% at the one Zn, and up to 17% too large at three O. With semicore potentials, which we tried afterwards, its median miss was 18%. We found none at In or H, or in a film.", "series": "Quadrupole couplings: single H atoms in oxygen vacancies in amorphous In–Ga–Zn oxide (In:Ga:Zn = 1:3:2)", "cell": {"name": "cell 8, site 146", "atoms_with_no_defect": "In12 Ga36 Zn24 O96", "side_Å": 12.84, "film's_density_g/cm³": 5.48}, "charge": "−1", "hydrogen_is": "H on metal", "metals_about_the_vacant_site_in_the_perfect_film": "In2GaZn", "atoms_within_4_Å_of_the_defect_or_described_below,_by_their_numbers_in_this_cell,_xyz_in_Å": "the vacant site: -0.45 -0.62 -0.39; H 167: 0.00 0.00 0.00; Ga 15: -0.35 1.44 -0.59; In 9: 1.38 -0.82 1.18; In 11: -2.52 -0.59 0.27; Zn 48: -1.58 -2.02 -1.62; O 81: 2.48 -0.06 -0.41; O 109: -0.31 1.07 -2.41; O 110: -2.13 1.61 0.05; O 130: 1.17 0.87 2.30; O 131: -1.65 -1.00 2.15; O 111: 1.21 -2.82 0.43; O 114: 0.26 2.95 0.22; Zn 54: 2.26 -0.96 -1.96; O 102: -1.44 -1.20 -3.37; Ga 38: -1.99 0.57 -3.15; O 156: -0.66 -3.77 -1.72; Ga 27: -0.14 -4.02 0.02; Zn 68: 1.74 2.57 1.50; O 86: -3.52 0.23 -2.18; O 136: 1.49 -2.16 -3.19; Zn 52: -0.14 0.89 3.67; Zn 61: -0.95 -2.87 2.62; O 87: -1.67 -3.93 1.01", "about_this_form": ["A wider search in r²SCAN has since found a lower form at this site and charge.", "In r²SCAN this form's highest filled level lies over the conduction edge or within 0.3 eV of it, so in a larger cell the band may take its electrons.", "Its H is bonded as at charge +1, and metals nearby trap the two further electrons. Except in Ga-rich films with no In, such forms nearly always lie over their site's form at +1 in HSE06, even with the Fermi level at the conduction edge."], "nuclei": [{"nucleus": "²H of atom 167", "is": "an H on metal", "neighbours_(and_how_many_O_each_metal_has)": "Ga at 1.60 Å (3 O), In at 2.00 Å (4 O); nearest O at 2.51 and 2.65 Å", "C_Q_MHz": {"r²SCAN": 0.084, "LAK": 0.087, "HSE06": 0.086}, "η": {"r²SCAN": 0.15, "LAK": 0.16, "HSE06": 0.14}}, {"nucleus": "¹⁷O of atom 136", "is": "the most changed O within 4 Å", "neighbours_(and_how_many_O_each_metal_has)": "Ga at 1.87 Å (4 O), Zn at 1.89 Å (3 O), In at 2.08 Å (5 O)", "from_the_defect_Å": 3.74, "in_the_perfect_film": "Ga at 1.91 Å (4 O), Zn at 1.97 Å (3 O), Zn at 2.15 Å (4 O), In at 2.16 Å (5 O)", "moved_from_there_Å": 0.23, "in_the_perfect_film_in_r²SCAN": {"C_Q_MHz": 3.42, "η": 0.57}, "C_Q_MHz": {"r²SCAN": 4.94, "LAK": 4.64, "HSE06": 5.08}, "η": {"r²SCAN": 0.08, "LAK": 0.12, "HSE06": 0.07}}, {"nucleus": "⁷¹Ga of atom 15", "is": "the nearest metal to an H on metal", "neighbours": "O at 1.82, 1.86 and 1.90 Å; H at 1.60 Å; nearest metal In at 2.97 Å", "from_the_defect_Å": 1.6, "in_the_perfect_film": "O at 1.83, 1.87, 1.93 and 1.94 Å; nearest metal In at 3.05 Å", "moved_from_there_Å": 0.16, "in_the_perfect_film_in_r²SCAN": {"C_Q_MHz": -26.6, "η": 0.86}, "C_Q_MHz": {"r²SCAN": -17.6, "LAK": -17.6, "HSE06": -18.4}, "η": {"r²SCAN": 0.56, "LAK": 0.58, "HSE06": 0.52}}, {"nucleus": "¹¹⁵In of atom 11", "is": "a metal with a share of the trapped electrons", "neighbours": "O at 2.09, 2.11 and 2.25 Å; nearest metal Zn at 2.56 Å", "from_the_defect_Å": 2.18, "in_the_perfect_film": "O at 2.08, 2.08, 2.20, 2.20, 2.22 and 2.42 Å; nearest metal Ga at 3.05 Å", "moved_from_there_Å": 0.15, "s_electrons_gained_in_r²SCAN": 0.23, "in_the_perfect_film_in_r²SCAN": {"C_Q_MHz": -109, "η": 0.81}, "C_Q_MHz": {"r²SCAN": -350, "LAK": -366, "HSE06": -375}, "η": {"r²SCAN": 0.76, "LAK": 0.71, "HSE06": 0.73}}, {"nucleus": "⁶⁷Zn of atom 48", "is": "a metal with a share of the trapped electrons", "neighbours": "O at 1.93, 1.98 and 2.05 Å; nearest metal In at 2.56 Å", "from_the_defect_Å": 2.19, "in_the_perfect_film": "O at 1.94, 1.94, 1.99 and 2.15 Å; nearest metal Ga at 2.98 Å", "moved_from_there_Å": 1.22, "s_electrons_gained_in_r²SCAN": 0.1, "in_the_perfect_film_in_r²SCAN": {"C_Q_MHz": 23.3, "η": 0.32}, "C_Q_MHz": {"r²SCAN": 15.3, "LAK": 16.1, "HSE06": 16.2}, "η": {"r²SCAN": 0.44, "LAK": 0.5, "HSE06": 0.51}}], "other_atoms_within_4_Å": {"columns": "the atom (and its neighbours), its distance from the defect in Å, C_Q in MHz in the perfect film in r²SCAN, the same here in r²SCAN, LAK and HSE06, and η here in r²SCAN", "rows": ["In 9 (4 O and 1 H, was 5 O) 2.00 256 254 250 268 0.62", "O 81 (InZn2) 2.51 -2.57 4.17 3.83 4.36 0.68", "O 109 (InGa2) 2.64 5.78 5.98 5.69 6.15 0.20", "O 110 (In2GaZn) 2.67 2.62 2.71 2.51 2.89 0.55", "O 130 (InZn2) 2.73 5.56 5.98 5.56 6.14 0.42", "O 131 (InGaZn) 2.84 4.36 3.35 3.14 3.49 0.74", "O 111 (In2Ga) 2.88 4.88 5.29 4.91 5.56 0.51", "O 114 (InGaZn) 2.97 4.87 4.53 4.34 4.65 0.51", "Zn 54 (3 O) 3.14 46.1 47.2 47.5 -48.7 0.94", "O 102 (InGaZn) 3.19 2.90 3.98 3.78 4.18 0.30", "Ga 38 (5 O) 3.38 10.5 12.7 12.7 13.1 0.14", "O 156 (Ga2Zn) 3.43 2.83 2.99 -2.78 -3.12 0.97", "Ga 27 (4 O) 3.44 -14.5 14.3 14.2 14.9 0.60", "Zn 68 (4 O) 3.44 24.8 24.3 24.7 24.4 0.12", "O 86 (Ga2Zn, was InGa2Zn) 3.66 2.96 4.39 4.10 4.63 0.74", "Zn 52 (4 O) 3.78 -22.7 -21.8 -22.1 -22.7 0.90", "Zn 61 (5 O) 3.79 28.1 26.3 26.9 26.5 0.35", "O 87 (GaZn2, was InGaZn2) 3.80 -2.51 2.19 2.17 2.23 0.84"]}, "run_times": ["r²SCAN ground state, with core levels and field gradients, in VASP, 2 runs (168 atoms): 757 to 898 s each on 16 vCPUs (AMD EPYC, Intel Xeon).", "LAK ground state, with core levels and field gradients, in VASP (168 atoms): 808 s on 16 vCPUs (AMD EPYC).", "HSE06 ground state, with core levels and field gradients, in VASP (168 atoms): 3,811 s on 16 vCPUs (AMD EPYC)."]}